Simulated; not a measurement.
{"formula": "Ba3Mg4Pd4", "space_group": "Immm", "property": "relaxed structure and formation energy", "method": {"name": "r²SCAN", "program": "dft", "known_error": "On alloys and other crystals with few anions or none in our tests, it missed measured formation enthalpies by 0.05 eV per atom and volumes by 1.5% on average. Its competing phases and elements may have used any of our builds. Put on one zero, their energies agreed within 0.13 meV per atom in nine of ten, but about one magnetic run in fifty ended in another state."}, "notes": ["A learned potential took the relaxation's first steps, and DFT finished it. No distortion of lower symmetry was looked for, except any that an order of spins or orbitals brings, so the crystal may be unstable against one.", "The hull is built from a list of measured and predicted phases of these elements, in the same method. Most of those were relaxed by a learned potential and then loosely by DFT, which in a few left the potential's cell as it was.", "In our tests the cohesive energies of 22 transition metals missed by 0.4 eV per atom on average, and a compound carries its elements' errors in proportion.", "The states at the Fermi level are averaged over about 0.1 eV.", "A label such as Ba1 counts that element's sites, in the structure's order.", "The formation energy is relative to bcc Ba, hcp Mg and fcc Pd (ferromagnetic in r²SCAN, unlike the real metal; the moments lower that metal by about 10 meV per Pd atom).", "Our list of phases has no other structure of this formula, so none was compared."], "values": {"formation_energy_eV_per_atom": -0.496, "energy_above_hull_meV_per_atom": 44, "cohesive_energy_eV_per_atom": 3.17, "band_gap_eV": 0.0, "states_at_fermi_level_per_eV_per_atom": 0.41, "unenhanced_sommerfeld_coefficient_mJ_per_K2_per_mol_of_atoms": 0.97, "density_g_per_cm3": 5.57, "volume_Å3_per_atom": 25.36, "magnetic_order": "none", "dimensions_of_bonding": 3, "is_polar": false, "nearest_neighbours_Å": {"Mg–Pd": 2.8, "Ba–Pd": 3.26}, "neighbours": {"Ba1": "6 Pd (2 at 3.35 and 4 at 3.39 Å) and 8 Mg at 3.84 Å", "Ba2": "6 Pd (4 at 3.26 and 2 at 3.32 Å), 6 Mg (2 at 3.47 and 4 at 3.51 Å) and 1 Ba at 3.58 Å", "Mg": "4 Pd (2 at 2.80, 1 at 2.88 and 1 at 2.98 Å), 3 Mg (1 at 3.11 and 2 at 3.28 Å) and 5 Ba (1 at 3.47, 2 at 3.51 and 2 at 3.84 Å)", "Pd1": "2 Mg at 2.88 Å, 1 Pd at 3.11 Å and 6 Ba (4 at 3.26 and 2 at 3.39 Å)", "Pd2": "6 Mg (4 at 2.80 and 2 at 2.98 Å) and 3 Ba (2 at 3.32 and 1 at 3.35 Å)"}, "lowest_mixture_of_other_formulas": [{"formula": "MgPd", "space_group": "Pm-3m", "share_of_atoms": 0.364, "formation_energy_eV_per_atom": -0.717, "structure_is_from": "the Materials Project"}, {"formula": "BaMg2Pd", "space_group": "Cmcm", "share_of_atoms": 0.364, "formation_energy_eV_per_atom": -0.43, "structure_is_by_analogy": true}, {"formula": "Ba2Pd", "space_group": "R3m", "share_of_atoms": 0.273, "formation_energy_eV_per_atom": -0.452, "structure_is_from": "OQMD"}], "energy_above_that_mixture_meV_per_atom": 44}, "structure": {"cell": {"a": 4.476, "b": 8.202, "c": 15.194}, "sites": [["Ba", "2a", 0, 0, 0], ["Ba", "4j", 0.5, 0, 0.3821], ["Mg", "8l", 0, 0.3104, 0.3219], ["Pd", "4h", 0, 0.1897, 0.5], ["Pd", "4i", 0, 0, 0.2206]], "relaxed_in": "r²SCAN", "before_relaxation": {"source": "a calculated one from the Alexandria database", "space_group": "Immm", "cell": {"a": 4.521, "b": 8.194, "c": 15.371}, "sites": [["Ba", "2a", 0, 0, 0], ["Ba", "4j", 0.5, 0, 0.3813], ["Mg", "8l", 0, 0.3098, 0.3227], ["Pd", "4h", 0, 0.193, 0.5], ["Pd", "4i", 0, 0, 0.2203]]}}, "notes_on_the_results": {"notes": ["No lower state came from starting with parallel spins."]}, "run_times": {"relaxation_and_ground_state": ["The learned potential PET-MAD, first guess at the structure, which DFT may not use (11 atoms): 9 s on 4 vCPUs (Intel Xeon).", "r²SCAN single point, 4 runs (11 atoms): from 11 s (135 k-points, light settings) to 24 s (135 k-points, spin-polarised, light settings) on 4 vCPUs (Intel Xeon), summing to 71 s.", "r²SCAN single point (11 atoms, 384 k-points): 10 s on 16 vCPUs (AMD EPYC).", "r²SCAN relaxation (11 atoms, 135 k-points, 5 steps): 9 s on 16 vCPUs (AMD EPYC).", "r²SCAN single point with band energies (11 atoms, 192 k-points, bands at 176 k-points): 12 s on 16 vCPUs (AMD EPYC).", "Together these used 14 vCPU-minutes."]}}